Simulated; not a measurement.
{"formula": "Hg4Se3S", "space_group": "Pmn2_1", "property": "surface energy and work function", "of": {"face": "(1 1 0)", "termination": "HgS, with HgSe at 0.49 Å beneath it as cut"}, "method": {"name": "r²SCAN+rVV10 on a slab", "program": "dft", "known_error": "In our r²SCAN tests, work functions were 0.2 eV too low on average and up to 0.7 (37 faces of 16 crystals), and five elements' mean surface energies within 21% of measurement; compounds' are untested."}, "notes": ["The surface stress is rough: in our test on one face of a metal, it went from 0.8 to 1.9 N/m with the mesh and the thickness.", "The cut breaks 5.0 Hg–Se (2.65 to 2.66 Å) and 2.5 Hg–S (2.56 Å) bonds per nm², for the two new faces together.", "The slab is bare and stoichiometric. A learned potential (PET-OMat) chose its cut and starting positions, from which r²SCAN+rVV10 relaxed it. A reconstruction may have been missed, and no other thickness was tried.", "The values leave out spin–orbit coupling."], "caution": "Some of these results are doubtful; see the notes after them.", "structure": {"cell": {"a": 8.591, "b": 7.447, "c": 7.035}, "sites": [["Hg", "2a", 0, 0.1547, 0], ["Hg", "2a", 0, 0.8276, 0.4856], ["Hg", "4b", 0.244, 0.671, 0.0025], ["Se", "2a", 0, 0.1619, 0.6215], ["Se", "4b", 0.2486, 0.333, 0.1232], ["S", "2a", 0, 0.8319, 0.1219]], "relaxed_in": "r²SCAN+rVV10", "starting_structure": "a calculated one from the Alexandria database", "slab": {"atoms": 32, "thickness_A": 11.3, "surface_cell": {"a": 7.03, "b": 11.37, "gamma": 90.0}}}, "values": {"surface_energy_J_per_m2": 0.25, "work_function_eV": null, "tensile_surface_stress_averaged_over_directions_N_per_m": 0.3, "outer_atoms_move_out_from_slab_middle_A": {"S": -0.07, "Hg": -0.46}}, "ground_state": {"method": "r²SCAN+rVV10", "program": "dft", "energy_above_hull_meV_per_atom": 34, "magnetic_order": "none"}, "notes_on_the_results": {"notes": ["The crystal has next to no gap, but the slab has one of 1.00 eV, and its Fermi level is taken at the middle of that. So its levels are unreliable, and aren't given as values.", "Relaxing moves Hg atoms by up to 1.4 Å, so the values are of a face that has rearranged, and may no longer end as it was cut.", "The atoms of so soft a crystal can stay where the learned potential left them, with forces under the limit, so the outer atoms' moves are unsure.", "Another cut of this face, which the learned potential puts about as low or lower, wasn't calculated to the end or failed a check.", "The remaining notes are on the crystal's structure and ground state.", "The ground state's bands, in r²SCAN+rVV10, touch or overlap only slightly, and that functional can close a real gap."]}, "run_times": {"this_property": ["The learned potential PET-OMat, first guess at the structure, which DFT may not use (16 atoms): 8 s on 4 vCPUs (AMD EPYC).", "The learned potential PET-OMat, screening and relaxations of candidate slabs, 3 runs (at most 112 atoms): from 50 s (1 face) to 4.5 min (13 faces) on 16 vCPUs, summing to 6.2 min.", "r²SCAN+rVV10 relaxation in a fixed cell (32 atoms, 24 k-points, cell with vacuum, 9 steps): 8 s on one H100 GPU.", "r²SCAN+rVV10 relaxation in a fixed cell (32 atoms, 24 k-points, cell with vacuum, 9 steps): 2.7 min on 16 vCPUs (AMD EPYC).", "r²SCAN+rVV10 single point, 5 runs: from 2.2 min (16 atoms, 504 k-points) to 8.5 min (32 atoms, 40 k-points, cell with vacuum) on 4 vCPUs (Intel Xeon), summing to 24 min.", "r²SCAN+rVV10 single point with band energies (32 atoms, 40 k-points, bands at 14 k-points, cell with vacuum): 2.0 min on 16 vCPUs (AMD EPYC).", "r²SCAN+rVV10 relaxation in a fixed cell (32 atoms, 30 k-points, cell with vacuum, 7 steps): 8 s on one H100 GPU.", "r²SCAN+rVV10 relaxation in a fixed cell, 2 runs (32 atoms, 30 k-points, cell with vacuum): 92 s (5 steps) and 2.0 min (9 steps) on 16 vCPUs (Intel Xeon).", "r²SCAN+rVV10 single point, 3 runs (32 atoms, cell with vacuum): from 60 s (56 k-points) to 1.8 min (64 k-points) on 16 vCPUs, summing to 4.3 min.", "r²SCAN+rVV10 single point with band energies, 2 runs (32 atoms, cell with vacuum): 84 s (64 k-points, bands at 20 k-points) and 2.5 min (56 k-points, bands at 16 k-points) on 16 vCPUs.", "Together these used 7.6 vCPU-hours and 16 s of an H100.", "These runs were for 5 cuts of its faces together."]}}